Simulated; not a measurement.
{"formula": "Sr5Pd2In", "space_group": "I4/mcm", "property": "surface energy and work function", "of": {"face": "(1 1 0)", "termination": "half a plane of Sr4Pd2, with Pd at 1.41 Å beneath it as cut"}, "method": {"name": "r²SCAN on a slab", "program": "dft", "known_error": "In our r²SCAN tests, work functions were 0.2 eV too low on average and up to 0.7 (37 faces of 16 crystals), and five elements' mean surface energies within 21% of measurement; compounds' are untested."}, "notes": ["The surface stress is rough: in our test on one face of a metal, it went from 0.8 to 1.9 N/m with the mesh and the thickness.", "The cut leaves half of one plane on each side, and a face that ends in a whole plane can have very different values.", "The cut breaks 10.9 Sr–Pd (3.23 to 3.34 Å), 10.9 Sr–Sr (3.75 to 4.03 Å), 4.4 Sr–In (3.57 Å) and 2.2 Pd–Pd (2.82 Å) bonds per nm², for the two new faces together.", "The slab is bare and stoichiometric. A learned potential (PET-OMat) chose its cut and starting positions, from which r²SCAN relaxed it. A reconstruction may have been missed, and no other thickness was tried."], "values": {"surface_energy_J_per_m2": 0.64, "work_function_eV": 2.34, "tensile_surface_stress_averaged_over_directions_N_per_m": 0.2, "outer_atoms_move_out_from_slab_middle_A": {"Sr": -0.24, "Pd": -0.41}}, "structure": {"cell": {"a": 8.375, "c": 15.43}, "sites": [["Sr", "4c", 0, 0, 0], ["Sr", "16l", 0.1702, 0.6702, 0.136], ["Pd", "8h", 0.3808, 0.8808, 0], ["In", "4a", 0, 0, 0.25]], "relaxed_in": "r²SCAN", "starting_structure": "a calculated one from the Alexandria database", "slab": {"atoms": 32, "thickness_A": 11.8, "surface_cell": {"a": 9.73, "b": 9.73, "gamma": 105.0}}}, "ground_state": {"method": "r²SCAN", "program": "dft", "energy_above_hull_meV_per_atom": 0, "magnetic_order": "none"}, "notes_on_the_results": {"notes": ["Another cut of this face gives 0.68 J/m², as the mean of its two sides."]}, "run_times": {"this_property": ["The learned potential PET-OMat, first guess at the structure, which DFT may not use (16 atoms): 10 s on 4 vCPUs (Intel Xeon).", "The learned potential PET-OMat, screening and relaxations of candidate slabs, 4 runs (at most 112 atoms): from 39 s (1 face) to 3.1 min (13 faces) on 16 vCPUs (Intel Xeon), summing to 5.5 min.", "r²SCAN relaxation in a fixed cell, 6 runs (cell with vacuum): from 70 s (32 atoms, 16 k-points, 5 steps) to 6.0 min (64 atoms, 12 k-points, 5 steps) on 16 vCPUs, summing to 13 min.", "r²SCAN single point, 10 runs: from 52 s (32 atoms, 49 k-points, cell with vacuum) to 3.8 min (64 atoms, 24 k-points, cell with vacuum) on 16 vCPUs (Intel Xeon), summing to 18 min.", "Together these used 9.8 vCPU-hours.", "These runs were for 6 cuts of its faces together."]}}